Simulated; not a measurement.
{"step": "Zr(N(CH3)2)3(Cp)* → Zr(CH3NCH2)(N(CH3)2)2(Cp)* + H*", "abbreviations": {"Cp": "cyclopentadienyl, C5H5"}, "face": "ZrSi₂(021)", "about": "Part of a network of reactions for the thermal atomic layer deposition of ZrSi2 on itself. The slab was cut from the crystal at rev-vdW-DF2's lattice (a = 3.698, b = 14.789, c = 3.674 Å), and is 8.9 Å thick, with its lowest 56% of atoms held and Si outermost. In rev-vdW-DF2 it had the lowest surface energy, by only 2.8%, of 36 endings of 9 low-index faces that aren't polar, each in its smallest cell, at chemical potentials midway between those of the film's equilibria with its two neighbouring solids. In rev-vdW-DF2's tests of this slab with Cl, CO and an adatom, a finer k-mesh than the energies' moved an energy of adsorption by up to 0.02 eV (1.3%), a wider cell (where the site was the same) by 0.03 eV (2.3%), and more held layers by 0.10 eV (7.1%), where the percentages are of those energies' mean size. By rev-vdW-DF2's static energies this ending would take up more Si even at the film's Si-poor limit, so a lone fragment here binds to a face that would probably be partly covered.", "method": "Plane-wave PAW DFT in our DFT code. rev-vdW-DF2 made the structures and vibrations, from starts that learned potentials proposed, and r²SCAN+rVV10, optB88-vdW and RPBE are single points on those structures. optB88-vdW is close kin to rev-vdW-DF2, so their agreement shows little, and RPBE has no dispersion, so it binds large fragments too weakly. A star marks what is adsorbed. Each fragment is alone in its cell on a clean face, where a film that grows is crowded and rough. Energies are electronic, with no zero-point energy unless they say so. The slab is Zr30Si60, with its lowest 50 atoms held, in a cell of 1.53 nm² by 30 Å, with a dipole correction. Its k-mesh is 2×2 shifted for structures and 2×2 shifted for energies, which are extrapolated from a Gaussian smearing of 0.2 eV. Each energy had a search for lower electronic states. rev-vdW-DF2's also tested for a magnet, and the other methods have spin only where it found one. Wavenumbers are with the slab held still, so by the reduced mass the stretch of a bond to one of its atoms is too low, by up to about half where that atom is much the lighter. Reactants and products are each at their lowest found, and apart, from runs that aren't among those timed here. For a metal complex that any cycle doses, a whole silane, H2, O2, O3 and N2O, that is only among the forms in which it lands from the gas. Free molecules and solids were relaxed in rev-vdW-DF2 too, in cells and meshes of their own, and each method has one cutoff for them and the slab. Atoms count as bonded within 1.22 times the sum of their covalent radii plus 0.1 Å, and hollows of different stacking aren't told apart.", "search": "The learned potential PET-MAD began 18 scans and 40 guesses with the bonds half made, and refined the lowest, which it also tried at 24 other places. Another learned potential climbed from 32 copies of the lowest tops. DFT tried 3 of the lowest paths, and a lower one may exist. Moves between sites and conformers are taken to be faster than the step. One calculator jumped between all these structures, which is the likely cause of any warning on its trajectory's energy.", "known_errors": ["Against 15 barriers of small molecules on Ru, Rh, Ir and NiAl, derived from measurements (three are those of functionals that match molecular beams, one of them RPBE), the mean absolute error was 0.41 eV (46% of the mean size) in rev-vdW-DF2, 0.50 (55%) in r²SCAN+rVV10, 0.35 (39%) in optB88-vdW and 0.16 (18%) in RPBE. On average rev-vdW-DF2 put the 7 from the gas 0.56 eV (77%) too low, the 5 splittings on the surface 0.29 eV (31%) too low and the 3 recombinations 0.28 eV (22%) too high. In rev-vdW-DF2, 29 differences between them of over 0.2 eV (0.87 on average) were 58% off, and 86% had the right sign. So rev-vdW-DF2 missed our pass mark (0.2 eV and 25%, with differences under 50% off and 85% right in sign). RPBE met it. Trends between faces are barely tested. No measured case had a halogen, a precursor or a large ligand, or was on Mo or a silicide.", "In all 26 whole reactions that were checked against tabulated enthalpies (of metal halides, carbonyls and RuO₄), all four methods put the way from the gaseous precursor to the film too far uphill, by a mean 1.6 to 1.9 eV a molecule (47% to 57% of the mean size). Their spread doesn't show this error, and how it's shared among the steps is unknown.", "A random 162 steps were searched again on PET-MAD alone, about three times as hard and from another seed. In rev-vdW-DF2 its top was over 0.1 eV lower (about 14% of a typical barrier) in 24, and that much higher in 11. Only 10 of the lower ones were converged saddles that lead to the products, and those were at most 0.5 eV lower.", "As a test of the program alone, VASP made r²SCAN+rVV10 single points on the same structures for 1099 steps of smaller fragments without spin. Its barriers differed from our DFT code's by a mean 0.004 eV (0.6% of their mean size), and by at most 0.03."], "outcome": "In DFT a rough band between a minimum of the reactants and one of the products showed no saddle above both, so the top is the highest minimum on it.", "top_above_the_reactants_eV": {"rev-vdW-DF2": 0.85, "r²SCAN+rVV10": 0.88, "optB88-vdW": 0.89, "RPBE": 1.17, "range": "0.32 eV, 34% of their mean size (0.04 eV without RPBE)"}, "top_above_the_free_molecule_eV": {"rev-vdW-DF2": -0.52, "r²SCAN+rVV10": -0.63, "optB88-vdW": -0.61, "RPBE": 1.62, "range": "2.25 eV, 266% of their mean size (0.11 eV without RPBE)", "signs": "differ, but only by RPBE's"}, "reaction_energy_eV": {"rev-vdW-DF2": -1.14, "r²SCAN+rVV10": -1.28, "optB88-vdW": -0.97, "RPBE": -0.14, "range": "1.14 eV, 129% of their mean size (0.31 eV without RPBE)", "signs": "agree"}, "rates": {"about": "By transition-state theory, at kT/h over the highest in free energy of the top and the two sides, with no tunnelling, diffusion or count of equivalent paths. Where two fragments meet, a constant is per site, and is to be multiplied by both coverages. The adsorbate's atoms vibrate harmonically on a rigid slab, with imaginary modes and those under 50 cm⁻¹ raised to that, which understates the entropy of what is loosely bound.", "°C": [200, 300, 400], "forward": {"rev-vdW-DF2_zero_point_change_to_the_top_eV": -0.14, "rev-vdW-DF2_prefactor_over_the_top_at_300_°C_per_s": "2.4e+13", "log10_rate_constant_per_s": {"rev-vdW-DF2": [5.8, 7.2, 8.2], "r²SCAN+rVV10": [5.4, 6.9, 8.0], "optB88-vdW": [5.3, 6.8, 7.9], "RPBE": [2.3, 4.4, 5.8], "range": [3.5, 2.8, 2.4], "range_without_RPBE": [0.5, 0.4, 0.3]}}, "backward": {"rev-vdW-DF2_zero_point_change_to_the_top_eV": -0.09, "rev-vdW-DF2_prefactor_over_the_top_at_300_°C_per_s": "1.2e+16", "log10_rate_constant_per_s": {"rev-vdW-DF2": [-4.3, -0.5, 2.1], "r²SCAN+rVV10": [-6.2, -2.2, 0.7], "optB88-vdW": [-2.9, 0.6, 3.0], "RPBE": [2.9, 5.4, 7.1], "range": [9.1, 7.6, 6.4], "range_without_RPBE": [3.3, 2.8, 2.3]}}, "from_the_gas": {"about": "Of an ideal gas that is trapped at every collision, and then either leaves or takes this step, on 15 sites a nm².", "collisions_per_site_and_s_at_10_Pa": [4800.0, 4300.0, 4000.0], "log10_chance_per_collision": {"rev-vdW-DF2": [-1.3, -2.2, -2.8], "r²SCAN+rVV10": [-0.4, -1.2, -1.9], "optB88-vdW": [-0.5, -1.5, -2.1], "RPBE": [-24.1, -21.0, -18.8], "range": [23.7, 19.8, 16.9], "range_without_RPBE": [0.9, 1.0, 0.9]}}}, "in_rev-vdW-DF2": {"apart": {"Zr(N(CH3)2)3(Cp)*": "N to 1 Si", "Zr(CH3NCH2)(N(CH3)2)2(Cp)*": "Zr to 2 Si and 1 Zr; C to 1 Si; N to 1 Zr; N to 1 Si (×2)", "H*": "H to 1 Si and 1 Zr"}, "along_the_path": {"before": {"eV_against_the_top_on_the_structures_mesh": -0.71, "parting_C20–H23_Å": 1.11, "bonded": "N to 1 Si"}, "top": {"eV_against_the_top_on_the_structures_mesh": 0.0, "parting_C20–H23_Å": 1.9, "bonded": "Zr to 1 Si; N to 1 Si; H to 1 Si and 1 Zr"}, "after": {"eV_against_the_top_on_the_structures_mesh": 0.0, "parting_C20–H23_Å": 1.9, "bonded": "Zr to 1 Si; N to 1 Si; H to 1 Si and 1 Zr"}}, "at_the_top": {"bonds_to_the_slab_Å": {"Zr1–Si(s)": [3.22], "N6–Si(s)": [2.04], "H23–Si(s)": [1.61], "H23–Zr(s)": [2.21]}, "own_bonds_Å": {"Zr1–N6": 2.25, "C2–N6": 1.48, "N6–C7": 1.48, "Zr1–N15": 2.03, "C11–N15": 1.45, "N15–C16": 1.46, "Zr1–N24": 2.21, "C20–N24": 1.31, "N24–C25": 1.46, "Zr1–C29": 2.55, "Zr1–C31": 2.57, "C29–C31": 1.42, "Zr1–C33": 2.58, "C31–C33": 1.41, "Zr1–C35": 2.58, "C33–C35": 1.43, "Zr1–C37": 2.58, "C29–C37": 1.42, "C35–C37": 1.42}, "bader_charge_e": -0.38, "bader_charges_e": {"Zr1": 2.12, "C2": 0.25, "N6": -1.31, "C7": 0.29, "C11": 0.34, "N15": -1.15, "C16": 0.29, "C20": 0.51, "N24": -1.23, "C25": 0.31, "C29": -0.15, "C31": -0.13, "C33": -0.14, "C35": -0.16, "C37": -0.12}, "work_function_eV": {"clean": 4.93, "with_it": 3.26}, "d_band_centre_of_the_bonded_atoms_when_clean_eV": 1.31, "largest_move_of_a_slab_atom_Å": 0.29, "wavenumbers_cm-1": "29 39 46 51 55 63 84 91 107 110 123 129 141 153 159 189 199 205 216 234 245 249 251 260 272 283 289 294 308 352 363 403 465 516 528 590 594 604 655 744 778 793 803 833 834 869 888 897 907 914 937 1003 1005 1014 1031 1048 1050 1053 1058 1064 1081 1090 1100 1112 1129 1130 1191 1204 1226 1250 1321 1362 1368 1372 1380 1386 1386 1397 1404 1408 1421 1423 1427 1429 1432 1433 1437 1438 1445 1447 1452 1505 2839 2850 2870 2883 2890 2893 2906 2935 2950 2955 2956 2973 2982 3004 3004 3010 3070 3123 3131 3147 3152 3161", "structure_Å": "Zr1 0.00 0.00 3.08; C2 1.57 2.54 2.32; H3 1.66 2.80 3.38; H4 0.59 2.87 1.94; H5 2.35 3.09 1.76; N6 1.72 1.08 2.12; C7 3.11 0.70 2.45; H8 3.26 -0.38 2.34; H9 3.82 1.21 1.77; H10 3.37 1.00 3.48; C11 -1.92 2.54 3.41; H12 -2.49 2.50 4.37; H13 -1.01 3.13 3.57; H14 -2.56 3.09 2.68; N15 -1.62 1.21 2.92; C16 -2.84 0.44 2.73; H17 -2.62 -0.58 2.36; H18 -3.48 0.90 1.95; H19 -3.43 0.36 3.67; C20 0.82 -2.81 2.26; H21 0.89 -3.90 2.38; H22 1.75 -2.28 2.03; H23 0.50 -3.26 0.43; N24 -0.25 -2.14 2.62; C25 -1.44 -2.94 2.91; H26 -2.00 -3.12 1.98; H27 -2.10 -2.40 3.61; H28 -1.17 -3.91 3.35; C29 -0.67 -0.34 5.52; H30 -1.72 -0.51 5.73; C31 -0.02 0.93 5.48; H32 -0.50 1.89 5.64; C33 1.34 0.71 5.16; H34 2.10 1.48 5.09; C35 1.55 -0.69 5.02; H36 2.49 -1.18 4.79; C37 0.31 -1.33 5.27; H38 0.14 -2.40 5.25; Si(s) 1.32 0.54 0.20; Zr(s) 1.53 -2.03 -1.09; Si(s) -0.29 -4.10 -0.69"}}, "notes": ["Zr(N(CH3)2)3(Cp)* is taken as it lands from the gas, with no full bond from its Zr to the slab. A form with one may be much lower, and may be the one in which it lands on another face.", "Whatever has over nine atoms other than H is in a wider cell than the rest. Each energy is taken against its own cell's clean slab.", "Another path has a saddle in rev-vdW-DF2, at +0.02 eV from this top.", "In RPBE the reactant lies above the free molecule at this structure, so that method's rates here mean little."], "run_times": ["a search for a fragment's poses with the learned potential PET-MAD (128 atoms): 1,498 s on 16 vCPUs (AMD EPYC).", "a search for a step's saddles with the learned potential PET-MAD (128 atoms): 2,115 s on 16 vCPUs (AMD EPYC).", "rev-vdW-DF2 search for a saddle and its ends in our DFT code, with the learned potential PET-MAD choosing the steps, 2 runs (128 atoms): 724 to 5,676 s each on 16 vCPUs (AMD EPYC, Intel Xeon).", "rev-vdW-DF2 relaxation of a slab in our DFT code (90 atoms): 52 s on 16 vCPUs (AMD EPYC).", "rev-vdW-DF2 single point on a slab in our DFT code, with a search for lower electronic states, 3 runs (90 to 128 atoms): 37 to 343 s each on 16 vCPUs (AMD EPYC, Intel Xeon).", "r²SCAN+rVV10 single point on a slab in our DFT code, with a search for lower electronic states, 2 runs (90 to 128 atoms): 193 to 242 s each on 16 vCPUs (Intel Xeon).", "optB88-vdW single point on a slab in our DFT code, with a search for lower electronic states, 2 runs (90 to 128 atoms): 37 to 39 s each on 16 vCPUs (AMD EPYC).", "RPBE single point on a slab in our DFT code, with a search for lower electronic states, 2 runs (90 to 128 atoms): 56 s each on 16 vCPUs (AMD EPYC, Intel Xeon).", "searches for saddles and their ends with a learned potential, and not DFT (128 atoms): 31 s on one shared H100.", "rev-vdW-DF2 force constants of an adsorbate by finite differences in our DFT code, 7 runs (128 atoms): 569 to 3,831 s each on 16 vCPUs (AMD EPYC, Intel Xeon)."]}